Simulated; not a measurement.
{"material": "amorphous In₆₄Zn₂₁Ga₉Sn₆ oxide", "nominal_atomic_percent": {"Ga": 3.71, "In": 26.39, "O": 58.76, "Sn": 2.47, "Zn": 8.66}, "how_its_cells_were_made": "The learned potential PET-MAD-S 1.6 cooled 6 melts of about 100 atoms (starting temperature 3000 to 3400 K) at 65 to 200 K/ps, with its pressure corrected to DFT's, to 45% of their starting temperature, and then to 300 K in a few ps. VASP, in r²SCAN+rVV10 without spin, then relaxed each glass's atoms and volume at 0 K. Springs kept the hot anions from pairing. So fast a quench leaves more disorder than a real glass has, and the composition may really crystallise or unmix.", "cell": "Number 6 of 6. One cell's values scatter about the glass's.", "atoms_in_the_cell": {"Ga": 3, "In": 27, "O": 60, "Sn": 3, "Zn": 9}, "structure": {"method": "A learned potential's quench, last relaxed in r²SCAN+rVV10 by our DFT code.", "cubic_cell_side_angstrom": 10.863, "positions_angstrom": {"Ga": [[0.49, 7.85, 3.78], [8.28, 9.42, 3.04], [1.79, 3.71, 9.51]], "In": [[0.27, 3.01, 1.32], [3.34, 0.33, 10.58], [8.55, 1.8, 3.95], [0.08, 3.38, 6.76], [2.28, 0.71, 4.12], [6.24, 6.82, 3.49], [5.1, 3.67, 8.57], [9.69, 9.0, 9.37], [3.36, 5.77, 2.19], [5.46, 0.64, 3.15], [1.18, 9.49, 6.79], [8.73, 4.79, 3.89], [6.5, 9.51, 5.99], [0.43, 10.32, 1.83], [5.95, 8.64, 0.84], [3.48, 3.93, 5.25], [6.15, 1.44, 6.53], [9.1, 7.28, 6.0], [5.71, 2.29, 0.48], [3.39, 8.45, 4.09], [5.27, 6.6, 6.42], [3.19, 1.18, 7.5], [9.42, 6.97, 1.43], [2.08, 6.63, 7.29], [10.24, 5.79, 9.36], [0.49, 0.89, 9.32], [7.16, 7.04, 9.12]], "O": [[5.35, 8.07, 4.93], [8.91, 4.43, 8.43], [10.12, 8.66, 2.51], [2.3, 10.58, 8.78], [1.77, 0.52, 6.08], [2.86, 8.3, 6.25], [6.74, 2.21, 2.47], [10.23, 10.59, 10.79], [0.43, 4.4, 10.54], [7.69, 8.91, 10.11], [4.23, 1.16, 1.41], [10.41, 10.28, 7.86], [9.63, 1.96, 5.75], [7.29, 1.14, 10.34], [6.3, 5.37, 7.84], [1.22, 1.31, 2.42], [4.0, 10.4, 4.01], [3.67, 5.42, 6.72], [1.58, 2.5, 8.05], [6.63, 3.8, 10.23], [7.28, 3.45, 4.98], [4.47, 2.71, 6.71], [0.85, 5.11, 7.99], [8.2, 8.88, 4.86], [7.06, 2.77, 7.79], [6.84, 0.54, 4.81], [3.82, 2.3, 3.92], [9.28, 2.53, 0.46], [7.19, 5.17, 2.56], [6.71, 10.15, 2.11], [4.79, 10.66, 7.02], [3.37, 7.57, 8.94], [1.43, 3.9, 5.26], [1.46, 9.51, 3.64], [0.14, 7.9, 5.62], [1.89, 4.17, 2.25], [9.79, 1.98, 8.49], [0.85, 8.05, 8.46], [5.8, 6.72, 10.69], [6.03, 8.15, 7.64], [9.93, 3.3, 3.13], [9.56, 5.0, 5.89], [10.25, 6.17, 3.25], [7.63, 7.8, 2.2], [4.52, 1.76, 9.41], [10.71, 7.57, 10.7], [4.69, 5.24, 4.04], [9.01, 7.3, 8.1], [7.31, 6.18, 5.44], [2.06, 6.79, 3.63], [2.07, 9.66, 0.56], [4.98, 9.79, 10.15], [8.51, 5.99, 10.7], [3.45, 4.48, 9.48], [4.62, 7.6, 2.31], [7.45, 10.76, 7.48], [4.67, 4.08, 1.47], [2.54, 6.59, 0.46], [1.72, 2.03, 10.68], [9.18, 0.21, 2.69]], "Sn": [[8.35, 2.82, 9.57], [1.83, 8.08, 10.25], [7.77, 4.41, 6.74]], "Zn": [[4.04, 6.15, 10.16], [6.82, 5.22, 0.67], [0.78, 4.79, 3.72], [5.8, 3.79, 3.19], [4.34, 9.14, 8.26], [9.16, 0.69, 7.07], [3.16, 2.72, 2.05], [8.61, 0.7, 0.86], [6.68, 10.47, 9.28]]}}, "density": {"method": "The volume that VASP's r²SCAN+rVV10 gave after the learned potential's quench.", "known_error": "It was 4% from the measured density (root mean square) in 45 oxide glasses and dense films.", "g_per_cm3": 6.75}, "thermal_conductivity": {"method": "Calculated by the harmonic theory of Allen and Feldman, in r²SCAN+rVV10 without spin, by our plane-wave PAW DFT code. That relaxed the cell's atoms again at its volume, to 0.003 eV/Å, and found its force constants by perturbation theory, at 500 eV and Γ. They were interpolated to 4×4×4 wavevectors, with the long-ranged forces of the Born charges. A mode's diffusivity sums its couplings to the others by the heat flux, and we gave that sum's delta function a Gaussian's standard deviation of 0.97 meV, which is four spacings of the lower half of the modes. The modes have Bose–Einstein statistics, and the structure is frozen at every temperature. Anharmonicity, the long free paths of sound waves, any electrons' heat and a film's interfaces are left out.", "known_error": "It usually reads low, and it failed its check on films. For about 55 bulk oxide glasses at room temperature, it gave a median 0.8 of the measured value, and 0.65 to 1.1 for eight in ten. About a quarter of those were measured as diffusivities, which we multiplied by our own heat capacities. For 19 oxide and nitride films the median was 0.8 too, but that range was 0.5 to 1.6, and it predicted the changes between one laboratory's films no better than assuming none. In–Zn and In–Ga–Zn oxides read 0.45 to 0.75, and no oxide of Hf or Zr could be checked. Other temperatures are nearly unchecked, and the cold values can be much lower still, as Si₃N₄'s was at 100 K.", "cautions": ["Some of these results are doubtful; see the notes after them."], "at_300_k_w_per_m_k": 0.869, "along_x_y_and_z_at_300_k_w_per_m_k": [0.874, 0.889, 0.844], "by_temperature_w_per_m_k": {"100 K": 0.488, "150 K": 0.641, "200 K": 0.748, "250 K": 0.82, "300 K": 0.869, "400 K": 0.928, "500 K": 0.959, "600 K": 0.977}, "notes_on_the_results": {"cautions": ["In this cell, the Bragg reflections are near or over our limit for a glass, so there may be some crystalline order."]}}, "dielectric_response": {"method": "Perturbation theory in r²SCAN+rVV10 by our DFT code, on a shifted 2×2×2 mesh, with the ions' part from the harmonic modes at Γ. One soft mode can dominate that part in a cell.", "known_error": "These weren't themselves checked against measurements. In 356 oxide cells both constants were a median 2% above those of a method in VASP, whose static constant erred by about 25% against measured oxides. That one was 1.6 to 1.8 times too high for five of nine films with much La or Zr, and only 0.4 to 0.6 of the four highest measured constants, those of Nb₂O₅, SrTa₂O₆, LaLuO₃ and a bismuth borate.", "electronic_dielectric_constant": 4.48, "static_dielectric_constant": 19.5, "mean_born_charges_e": {"Ga": 3.04, "In": 3.31, "O": -2.16, "Sn": 3.92, "Zn": 2.17}}, "notes_on_the_results": {"remarks": ["1 of the 6 melts showed Bragg peaks at first, and ended amorphous only when cooled again, faster."]}, "run_times": ["r²SCAN+rVV10 relaxation, perturbation theory with a field and Allen–Feldman sums in our DFT code (102 atoms): 646 s on 16 vCPUs (AMD EPYC)."]}